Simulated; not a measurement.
{"formula": "YMnRhGe2", "space_group": "I-4m2", "property": "orbital make-up of the electronic states", "method": {"name": "r²SCAN, with Löwdin's projections of the states", "program": "our DFT code", "known_error": "In our tests on 61 crystals, our DFT code and VASP agreed within 0.05 eV on a centre and 1 point on a share nine times in ten, but another choice of orbitals often changes a share by 10 to 60% of itself, and typically moves a centre by 0.1 eV, or by 0.3 for an early metal's d and 0.7 for a metal's p."}, "notes": ["Our DFT code projects the states on free atoms' orbitals, made orthogonal by Löwdin's method, and our own script averages over energy, so counts and shares are approximate.", "A shell's centre is the mean energy of the middle 80% of its filled states, over all its element's atoms, and its marks are the means around their 10% and 90% points. Its count includes its share of the bonds, so a formally empty shell has one too.", "Energies are from the Fermi level, and states are counted down to −12 eV, or −17 for Y 4d, Ge 4s and Ge 4p. A shell may have gaps between its marks, so its centre is a mean and needn't be a level. Weight in a distant band can pull a mark far out, and the centre too.", "Densities of states are of both spins, and are converged to about 5%, except beside narrow peaks and in dips. Those at the Fermi level are averaged over about 0.1 eV, so beside a steep edge they take in its tail.", "The rest of the states lies in shells that aren't named, such as most elements' outer s, or in no orbital, as between the atoms. Most metals' empty p shells aren't projected on, so their neighbours' counts and shares take in part of that weight.", "The d shell of Y is wide enough to take in part of the neighbours' states, so its weight in the filled states and at the Fermi level can be too high.", "The remaining notes are on the crystal's structure and ground state.", "r²SCAN can give a metal moments that are too large, or that the real one lacks, and can choose the wrong order."], "caution": "The crystal's structure or ground state is in some doubt; see the notes after the results.", "structure": {"cell": {"a": 4.027, "c": 10.811}, "sites": [["Y", "2a", 0, 0, 0], ["Mn", "2c", 0, 0.5, 0.25], ["Rh", "2d", 0, 0.5, 0.75], ["Ge", "4e", 0, 0, 0.3854]], "relaxed_in": "r²SCAN", "starting_structure": "a calculated one from the Alexandria database"}, "values": {"filled_shells": {"Y 4d": {"electrons_per_atom": 2.1, "centre_eV": -2.69, "lower_mark_eV": -8.2, "upper_mark_eV": -0.4}, "Mn 3d": {"electrons_per_atom": 5.6, "centre_eV": -3.06, "lower_mark_eV": -4.7, "upper_mark_eV": -1.1}, "Rh 4d": {"electrons_per_atom": 8.4, "centre_eV": -2.87, "lower_mark_eV": -4.8, "upper_mark_eV": -1.1}, "Ge 4s": {"electrons_per_atom": 1.3, "centre_eV": -9.52, "lower_mark_eV": -11.0, "upper_mark_eV": -5.1}, "Ge 4p": {"electrons_per_atom": 3.1, "centre_eV": -3.57, "lower_mark_eV": -6.3, "upper_mark_eV": -1.1}}, "states_at_the_fermi_level_per_eV_per_atom": 0.35, "mean_states_per_eV_per_atom_in_ranges_from_the_fermi_level": {"−1.5 to 0 eV": 0.56, "−0.3 to 0 eV": 0.3, "0 to 0.3 eV": 0.34, "0 to 1.5 eV": 0.52}, "shares_at_the_fermi_level_percent": {"Y 4d": 26, "Rh 4d": 25, "Ge 4p": 22, "Mn 3d": 19, "Ge 4s": 2, "the rest": 5}, "states_at_the_fermi_level_per_eV_per_atom_of_its_element": {"Y 4d": 0.46, "Mn 3d": 0.34, "Rh 4d": 0.45, "Ge 4s": 0.015, "Ge 4p": 0.19}}, "ground_state": {"method": "r²SCAN", "program": "our DFT code", "energy_above_hull_meV_per_atom": 0, "magnetic_order": "antiferromagnetic"}, "notes_on_the_results": {"notes": ["Within 1.5 eV of the Fermi level the density of states, per eV and atom and averaged over about 0.1 eV, is highest (0.81) at +1.35 eV. Within 1.5 eV of the Fermi level it is lowest (0.26) at +0.40 eV.", "The remaining notes are on the crystal's structure and ground state.", "In its magnetic order, a distortion shifts atoms by up to 0.01 Å, which is averaged out in the structure that is given."]}, "run_times": {"this_property": ["Our DFT code, r²SCAN single point with density of states (10 atoms, 500 k-points, 2,601-point k-mesh for the density of states, spin-polarised): 2.4 min on 16 vCPUs (AMD EPYC)."]}}